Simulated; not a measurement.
{"formula": "Ca5Al2Si2N8", "space_group": "Pbcn", "property": "electric field gradients and quadrupole couplings", "method": {"name": "r²SCAN", "program": "dft", "known_error": "In our tests on 74 crystals, 83 quadrupole couplings of various elements lay typically 10% from the measured ones, and within 25% four times in five, though small ones can be far off."}, "notes": ["The gradients are for atoms at rest. Vzz is the tensor's principal value of largest size. A coupling is the size of eQVzz/h, for the isotope's tabulated quadrupole moment Q (Stone, IAEA, INDC(NDS)-0833, 2021). A site's number counts its element's sites in the structure's order.", "The remaining notes are on the crystal's structure and ground state.", "The gap in r²SCAN is typically 20 to 30% too narrow, by our tests."], "caution": "Some of these results are doubtful; see the notes after them.", "values": {"sites": {"Ca1": {"Vzz_1e21_V_per_m2": -4.2, "asymmetry": 0.72, "isotope": "43Ca", "quadrupole_coupling_size_MHz": 4.15, "highest_NQR_line_MHz": 0.84}, "Ca2": {"Vzz_1e21_V_per_m2": -2.39, "asymmetry": 0.95, "isotope": "43Ca", "quadrupole_coupling_size_MHz": 2.36, "highest_NQR_line_MHz": 0.457}, "Ca3": {"Vzz_1e21_V_per_m2": 2.83, "asymmetry": 0.55, "isotope": "43Ca", "quadrupole_coupling_size_MHz": 2.79, "highest_NQR_line_MHz": 0.578}, "Al": {"Vzz_1e21_V_per_m2": 2.82, "asymmetry": 0.69, "Vzz_axis": "at 83° to its shortest bond (to N)", "isotope": "27Al", "quadrupole_coupling_size_MHz": 9.99, "highest_NQR_line_MHz": 2.78}, "Si": {"Vzz_1e21_V_per_m2": 3.95, "asymmetry": 0.82}, "N1": {"Vzz_1e21_V_per_m2": -1.23, "asymmetry": 0.52, "isotope": "14N", "quadrupole_coupling_size_MHz": 0.607, "highest_NQR_line_MHz": 0.535}, "N2": {"Vzz_1e21_V_per_m2": 1.09, "asymmetry": 0.42, "isotope": "14N", "quadrupole_coupling_size_MHz": 0.539, "highest_NQR_line_MHz": 0.46}, "N3": {"Vzz_1e21_V_per_m2": 1.77, "asymmetry": 0.28, "isotope": "14N", "quadrupole_coupling_size_MHz": 0.874, "highest_NQR_line_MHz": 0.717}, "N4": {"Vzz_1e21_V_per_m2": 0.44, "asymmetry": 0.86, "isotope": "14N", "quadrupole_coupling_size_MHz": 0.217, "highest_NQR_line_MHz": 0.21}}}, "structure": {"cell": {"a": 9.225, "b": 6.141, "c": 15.448}, "sites": [["Ca", "4c", 0, 0.1384, 0.25], ["Ca", "8d", 0.141, 0.1259, 0.5748], ["Ca", "8d", 0.1976, 0.1698, 0.8964], ["Al", "8d", 0.1451, 0.411, 0.737], ["Si", "8d", 0.0065, 0.4064, 0.4294], ["N", "8d", 0.0188, 0.4275, 0.8385], ["N", "8d", 0.0466, 0.1409, 0.4097], ["N", "8d", 0.1409, 0.4858, 0.0052], ["N", "8d", 0.2242, 0.1362, 0.7328]], "relaxed_in": "r²SCAN", "starting_structure": "a calculated one from the Materials Project"}, "ground_state": {"method": "r²SCAN", "program": "dft", "energy_above_hull_meV_per_atom": 0, "magnetic_order": "none"}, "notes_on_the_results": {"notes": ["By Löwdin's projections, Al's p orbital along the axis of Vzz holds 0.50 electrons, and the two across it 0.51 each on average. These counts move charge from anions to cations, so they compare only between sites with like neighbours, and to about 0.03 electron. In our tests an imbalance of under 0.2 electron followed the gradient poorly.", "Where the asymmetry is near 1, Vzz's sign and axis say little."]}, "run_times": {"this_property": ["r²SCAN single point with electric field gradients (68 atoms, 48 k-points): 23 s on 16 vCPUs (AMD EPYC).", "r²SCAN single point (68 atoms, 48 k-points): 40 s on 16 vCPUs (AMD EPYC).", "Together these used 17 vCPU-minutes."]}}